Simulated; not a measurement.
{"material": "amorphous Si₈₁Ta₁₄Y₅ oxide", "family": "silicate, aluminate and oxynitride glasses", "design": {"Al": 0, "Mg": 0, "Sr": 0, "La": 0, "Y": 5, "Sc": 0, "Ta": 14, "Ti": 0, "nitrogen": 0}, "nominal_atomic_percent": {"Si": 26.6, "Ta": 4.6, "Y": 1.64, "O": 67.16}, "method": "A learned potential (a NEP fitted to r²SCAN) cooled 16 melts of about 400 atoms from 4006 K at 7 K/ps in LAMMPS. Anions were kept from pairing in the melts, and any percentage of N in the name is of the anions. The densities and neighbours are the potential's, at 300 K, over the 16 that stayed amorphous. The mean coordination counts the anions around a cation, which lie within 2.1 Å of Si, 2.6 Å of Ta and 3 Å of Y. The neighbours are counted in the same way. The rest are means over small cells, which the potential quenched faster. r²SCAN in the DFT code relaxed the atoms without spin, in a cell whose volume the potential had set, and HSE06 was run on the result. A gap lies between a cell's highest filled and lowest empty levels at Γ, so tail and defect states count. The formation energy is from the elements' crystals and O₂ and N₂ molecules, with no correction. The quench is many orders of magnitude faster than any real melt's, and the glass has no hydrogen or pores, so a deposited film may be denser or lighter. This composition may crystallise or unmix when it is really melted.", "check_against_measurements": {"summary": "This method's density was compared with 56 measurements on bulk silicate, aluminate and oxynitride glasses, of which 23 were new after the potential's last refit. It was 4% low on average and 11% low at worst, in the only glass with Ta, and a change between two glasses was off by 3.7% (root mean square). Only one glass had Ti, and every one with nitrogen also had Mg, Sr, Sc, Y or La. The number density is the same quantity over the known mean mass, so it has the same errors. No deposited film was compared, and nor was any gap, formation energy or coordination number.", "properties": {"density": {"bar": "met", "least_change_taken_as_resolved": "8%"}, "number density": {"bar": "met", "least_change_taken_as_resolved": "8%"}}}, "density_g_per_cm3": {"mean": 2.994, "standard_error": 0.017}, "atoms_per_nm3": {"mean": 64.389, "standard_error": 0.297}, "mean_coordination": {"mean": 4.244, "standard_error": 0.006}, "formation_energy_ev_per_atom": {"mean": -2.959, "standard_error": 0.01}, "r2scan_gap_ev": {"mean": 4.256, "standard_error": 0.162}, "hse06_gap_ev": {"mean": 5.436, "standard_error": 0.163}, "each_glass_density_g_per_cm3": [2.964, 2.946, 2.949, 2.873, 3.033, 2.923, 3.064, 3.035, 3.028, 2.937, 3.027, 2.898, 3.093, 3.023, 3.041, 3.074], "neighbours": {"Si": {"O": {"number": 4.001, "distance_angstrom": 1.625}}, "Ta": {"O": {"number": 5.088, "distance_angstrom": 1.948}}, "Y": {"O": {"number": 5.819, "distance_angstrom": 2.342}}}, "small_cells": {"asked": 6, "relaxed": 6, "with_hse06": 6, "whose_relaxation_ended_early": 0, "with_crystalline_order": 0}, "run_times": ["a learned potential's quench at 7 K/ps in LAMMPS, 4 melts to a run, 4 runs (399 to 402 atoms): 3,574 to 4,362 s each on 4 vCPUs (AMD EPYC).", "a learned potential's quench of 6 small cells in LAMMPS (82 atoms): 212 s on 4 vCPUs (AMD EPYC).", "r²SCAN relaxation, 6 runs (79 to 82 atoms): 26 to 124 s each on 16 vCPUs (AMD EPYC).", "r²SCAN single point, 6 runs (79 to 82 atoms): 6 to 8 s each on 16 vCPUs (AMD EPYC).", "HSE06 single point, 6 runs (79 to 82 atoms): 12 to 34 s each on 16 vCPUs (AMD EPYC, Intel Xeon)."]}